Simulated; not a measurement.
{"material": "amorphous Tb₀.₈Ge₀.₂O₁.₁₆N₀.₂₉ on 4H-SiC", "family": "amorphous insulators on GaN and silicon carbide", "design": {"channel": "4H-SiC", "host": "Tb", "guest": "Ge", "share": 0.2, "nitrogen": 0.2}, "what": "one periodic stack of amorphous Tb₀.₈Ge₀.₂O₁.₁₆N₀.₂₉ and 4H-SiC(0001), with two interfaces", "formula": "Tb32C120Ge8H24N14O55Si120", "method": "Quenched from the melt with the learned potential PET-MAD, and partly relaxed in r²SCAN (our DFT code) with the channel's inner planes held. The barriers use this stack's line-up, HSE06 edges for the channel, and dielectric-dependent PBE0 edges for the vibrating glass. The channel is two mirrored halves, whose backs are capped with hydrogen and face each other across a gap.", "check_against_measurements": {"summary": "Barriers for holes were compared with 18 photoemission values from three groups, mostly of simple oxides on GaN. A change of insulator within one group's values was 0.63 eV off, against 1.03 eV for predicting no change, but among the metal oxides alone it was hardly better than predicting no change. Barriers for electrons failed the same check (1.6 eV off, no better than no change), and oxynitrides, the interface's own dipole and the other properties are unchecked.", "properties": {"barrier for holes": {"bar": "missed, with an error in a change of 0.63 eV, where 0.5 was allowed and predicting no change gives 1.03", "least_change_taken_as_resolved": "0.65 eV"}}, "failed": {"barrier for electrons": "an error in a change of 1.63 eV, against a bar of 0.50 and 1.60 for predicting no change"}}, "known_limit": "Against 12 measured cases on GaN and SiC, ten of this method's conduction edges were within about 0.8 eV, as often high as low. MgO's was about 3 eV too low, and that of an oxide of Al and Ti 1.5 eV too high. So a change in the barrier for electrons between insulators was no better than predicting none. Where our DFT code holds a lanthanide's 4f shell in the core, it uses pslibrary's PAW files with an added f projector. That projector was set by agreement with VASP, so a repeat in VASP isn't wholly independent.", "caveats": ["The learned potential treated Tb as Y. DFT has Tb with its 4f shell in the core, so the edges leave out any 4f levels.", "By our own rule, a cell is partly crystallised if its cations' strongest Bragg peak is over half a perfect crystal's. Glassy ones have 0.15 to 0.4 of it, and some lie between.", "The hybrid's gaps of these glasses can miss those of real films by about 2 eV either way. Silica's is 9.9 eV against a measured 8.9 (Afanas'ev and Stesmans, 2000), and MgO's barriers on GaN are 2.3 eV for holes and 0.1 for electrons, against a measured 1.2 and 2.8 (Supardan and colleagues, 2019)."], "quench_ps": 13.8, "partly_crystallised": false, "strongest_bragg_peak_of_the_cations": 0.305, "barriers_ev": {"electrons": null, "holes": null}, "r2scan_gap_at_one_k_point_ev": 0.012, "largest_force_left_ev_angstrom": 0.094, "structure_from_learned_potential": {"lattice_angstrom": [[9.228, 5.328, 0.0], [-9.228, 5.328, 0.0], [0.0, 0.0, 45.974]], "sites_fractional": [["Si", 0.0005, 0.5024, 0.5951], ["Si", 0.1652, 0.831, 0.5969], ["Si", 0.0007, 0.0019, 0.596], ["Si", 0.1656, 0.336, 0.5959], ["Si", 0.3334, 0.6685, 0.5952], ["Si", 0.3327, 0.1702, 0.5966], ["Si", 0.5006, 0.5072, 0.5963], ["Si", 0.6671, 0.8351, 0.5957], ["Si", 0.4996, 0.0005, 0.5981], ["Si", 0.6616, 0.3357, 0.6008], ["Si", 0.8332, 0.6693, 0.5949], ["Si", 0.83, 0.163, 0.5996], ["C", 0.1673, 0.6685, 0.5815], ["C", 0.3327, 0.0015, 0.5838], ["C", 0.1667, 0.1688, 0.5825], ["C", 0.3325, 0.5016, 0.5819], ["C", 0.5003, 0.836, 0.5824], ["C", 0.4991, 0.3366, 0.5836], ["C", 0.6669, 0.669, 0.5816], ["C", 0.8342, 0.0011, 0.5825], ["C", 0.6651, 0.1694, 0.5847], ["C", 0.8299, 0.4991, 0.5832], ["C", 0.0014, 0.8354, 0.5822], ["C", 0.9969, 0.3321, 0.583], ["Si", 0.1668, 0.6672, 0.5411], ["Si", 0.3336, 0.0004, 0.5421], ["Si", 0.1667, 0.167, 0.5415], ["Si", 0.3331, 0.5001, 0.5412], ["Si", 0.5003, 0.8344, 0.5415], ["Si", 0.5003, 0.3337, 0.5422], ["Si", 0.6666, 0.667, 0.5411], ["Si", 0.8334, 0.0005, 0.5417], ["Si", 0.6666, 0.1677, 0.5429], ["Si", 0.8318, 0.4987, 0.5419], ["Si", 0.0004, 0.8338, 0.5414], ["Si", 0.9988, 0.3325, 0.5419], ["C", 0.1667, 0.5, 0.5277], ["C", 0.3333, 0.8333, 0.5277], ["C", 0.1667, 1.0, 0.5277], ["C", 0.3333, 0.3333, 0.5277], ["C", 0.5, 0.6667, 0.5277], ["C", 0.5, 0.1667, 0.5277], ["C", 0.6667, 0.5, 0.5277], ["C", 0.8333, 0.8333, 0.5277], ["C", 0.6667, 1.0, 0.5277], ["C", 0.8333, 0.3333, 0.5277], ["C", 0.0, 0.6667, 0.5277], ["C", 0.0, 0.1667, 0.5277], ["Si", 0.1667, 0.5, 0.4865], ["Si", 0.3333, 0.8333, 0.4865], ["Si", 0.1667, 1.0, 0.4865], ["Si", 0.3333, 0.3333, 0.4865], ["Si", 0.5, 0.6667, 0.4865], ["Si", 0.5, 0.1667, 0.4865], ["Si", 0.6667, 0.5, 0.4865], ["Si", 0.8333, 0.8333, 0.4865], ["Si", 0.6667, 1.0, 0.4865], ["Si", 0.8333, 0.3333, 0.4865], ["Si", 0.0, 0.6667, 0.4865], ["Si", 0.0, 0.1667, 0.4865], ["C", 0.1667, 0.6667, 0.4728], ["C", 0.3333, 0.0, 0.4728], ["C", 0.1667, 0.1667, 0.4728], ["C", 0.3333, 0.5, 0.4728], ["C", 0.5, 0.8333, 0.4728], ["C", 0.5, 0.3333, 0.4728], ["C", 0.6667, 0.6667, 0.4728], ["C", 0.8333, 0.0, 0.4728], ["C", 0.6667, 0.1667, 0.4728], ["C", 0.8333, 0.5, 0.4728], ["C", 0.0, 0.8333, 0.4728], ["C", 0.0, 0.3333, 0.4728], ["Si", 0.1667, 0.6667, 0.4318], ["Si", 0.3333, 0.0, 0.4318], ["Si", 0.1667, 0.1667, 0.4318], ["Si", 0.3333, 0.5, 0.4318], ["Si", 0.5, 0.8333, 0.4318], ["Si", 0.5, 0.3333, 0.4318], ["Si", 0.6667, 0.6667, 0.4318], ["Si", 0.8333, 0.0, 0.4318], ["Si", 0.6667, 0.1667, 0.4318], ["Si", 0.8333, 0.5, 0.4318], ["Si", 0.0, 0.8333, 0.4318], ["Si", 0.0, 0.3333, 0.4318], ["C", 1.0, 0.5, 0.4182], ["C", 0.1667, 0.8333, 0.4182], ["C", 0.0, 0.0, 0.4182], ["C", 0.1667, 0.3333, 0.4182], ["C", 0.3333, 0.6667, 0.4182], ["C", 0.3333, 0.1667, 0.4182], ["C", 0.5, 0.5, 0.4182], ["C", 0.6667, 0.8333, 0.4182], ["C", 0.5, 1.0, 0.4182], ["C", 0.6667, 0.3333, 0.4182], ["C", 0.8333, 0.6667, 0.4182], ["C", 0.8333, 0.1667, 0.4182], ["Si", 1.0, 0.5, 0.377], ["Si", 0.1667, 0.8333, 0.377], ["Si", 0.0, 0.0, 0.377], ["Si", 0.1667, 0.3333, 0.377], ["Si", 0.3333, 0.6667, 0.377], ["Si", 0.3333, 0.1667, 0.377], ["Si", 0.5, 0.5, 0.377], ["Si", 0.6667, 0.8333, 0.377], ["Si", 0.5, 1.0, 0.377], ["Si", 0.6667, 0.3333, 0.377], ["Si", 0.8333, 0.6667, 0.377], ["Si", 0.8333, 0.1667, 0.377], ["C", 0.1667, 0.6667, 0.3633], ["C", 0.3333, 0.0, 0.3633], ["C", 0.1667, 0.1667, 0.3633], ["C", 0.3333, 0.5, 0.3633], ["C", 0.5, 0.8333, 0.3633], ["C", 0.5, 0.3333, 0.3633], ["C", 0.6667, 0.6667, 0.3633], ["C", 0.8333, 0.0, 0.3633], ["C", 0.6667, 0.1667, 0.3633], ["C", 0.8333, 0.5, 0.3633], ["C", 0.0, 0.8333, 0.3633], ["C", 0.0, 0.3333, 0.3633], ["H", 0.1667, 0.6667, 0.34], ["H", 0.3333, 0.0, 0.34], ["H", 0.1667, 0.1667, 0.34], ["H", 0.3333, 0.5, 0.34], ["H", 0.5, 0.8333, 0.34], ["H", 0.5, 0.3333, 0.34], ["H", 0.6667, 0.6667, 0.34], ["H", 0.8333, 0.0, 0.34], ["H", 0.6667, 0.1667, 0.34], ["H", 0.8333, 0.5, 0.34], ["H", 0.0, 0.8333, 0.34], ["H", 0.0, 0.3333, 0.34], ["Si", 0.0037, 0.5062, 0.0014], ["Si", 0.1682, 0.8331, 0.9998], ["Si", 0.9964, 0.9983, 0.9988], ["Si", 0.1663, 0.3327, 0.9985], ["Si", 0.3344, 0.6654, 0.9972], ["Si", 0.336, 0.1664, 0.0003], ["Si", 0.503, 0.5002, 0.0002], ["Si", 0.6647, 0.8288, 0.999], ["Si", 0.501, 0.9989, 0.0002], ["Si", 0.6705, 0.3345, 0.0009], ["Si", 0.835, 0.6666, 0.0009], ["Si", 0.8328, 0.1647, 0.9999], ["C", 0.1723, 0.6696, 0.0142], ["C", 0.3348, 0.0006, 0.014], ["C", 0.1689, 0.1671, 0.0129], ["C", 0.3348, 0.4999, 0.0122], ["C", 0.4997, 0.8319, 0.013], ["C", 0.5017, 0.3333, 0.0139], ["C", 0.6673, 0.6658, 0.0142], ["C", 0.8296, 0.9975, 0.0139], ["C", 0.6666, 0.1662, 0.0136], ["C", 0.8334, 0.4999, 0.0148], ["C", 0.0016, 0.8329, 0.0134], ["C", 0.0004, 0.3333, 0.0134], ["Si", 0.1684, 0.6676, 0.0546], ["Si", 0.3333, 0.9999, 0.0548], ["Si", 0.1671, 0.1668, 0.0541], ["Si", 0.3334, 0.5003, 0.054], ["Si", 0.4997, 0.833, 0.0542], ["Si", 0.5001, 0.3334, 0.0549], ["Si", 0.6668, 0.6669, 0.0548], ["Si", 0.8324, 0.9994, 0.0544], ["Si", 0.6666, 0.1664, 0.0547], ["Si", 0.8332, 0.4999, 0.0552], ["Si", 0.0004, 0.8333, 0.0544], ["Si", 0.0002, 0.333, 0.0544], ["C", 0.1667, 0.5, 0.0683], ["C", 0.3333, 0.8333, 0.0683], ["C", 0.1667, 1.0, 0.0683], ["C", 0.3333, 0.3333, 0.0683], ["C", 0.5, 0.6667, 0.0683], ["C", 0.5, 0.1667, 0.0683], ["C", 0.6667, 0.5, 0.0683], ["C", 0.8333, 0.8333, 0.0683], ["C", 0.6667, 1.0, 0.0683], ["C", 0.8333, 0.3333, 0.0683], ["C", 0.0, 0.6667, 0.0683], ["C", 0.0, 0.1667, 0.0683], ["Si", 0.1667, 0.5, 0.1095], ["Si", 0.3333, 0.8333, 0.1095], ["Si", 0.1667, 1.0, 0.1095], ["Si", 0.3333, 0.3333, 0.1095], ["Si", 0.5, 0.6667, 0.1095], ["Si", 0.5, 0.1667, 0.1095], ["Si", 0.6667, 0.5, 0.1095], ["Si", 0.8333, 0.8333, 0.1095], ["Si", 0.6667, 1.0, 0.1095], ["Si", 0.8333, 0.3333, 0.1095], ["Si", 0.0, 0.6667, 0.1095], ["Si", 0.0, 0.1667, 0.1095], ["C", 0.1667, 0.6667, 0.1233], ["C", 0.3333, 0.0, 0.1233], ["C", 0.1667, 0.1667, 0.1233], ["C", 0.3333, 0.5, 0.1233], ["C", 0.5, 0.8333, 0.1233], ["C", 0.5, 0.3333, 0.1233], ["C", 0.6667, 0.6667, 0.1233], ["C", 0.8333, 0.0, 0.1233], ["C", 0.6667, 0.1667, 0.1233], ["C", 0.8333, 0.5, 0.1233], ["C", 0.0, 0.8333, 0.1233], ["C", 0.0, 0.3333, 0.1233], ["Si", 0.1667, 0.6667, 0.1643], ["Si", 0.3333, 0.0, 0.1643], ["Si", 0.1667, 0.1667, 0.1643], ["Si", 0.3333, 0.5, 0.1643], ["Si", 0.5, 0.8333, 0.1643], ["Si", 0.5, 0.3333, 0.1643], ["Si", 0.6667, 0.6667, 0.1643], ["Si", 0.8333, 0.0, 0.1643], ["Si", 0.6667, 0.1667, 0.1643], ["Si", 0.8333, 0.5, 0.1643], ["Si", 0.0, 0.8333, 0.1643], ["Si", 0.0, 0.3333, 0.1643], ["C", 1.0, 0.5, 0.1779], ["C", 0.1667, 0.8333, 0.1779], ["C", 0.0, 0.0, 0.1779], ["C", 0.1667, 0.3333, 0.1779], ["C", 0.3333, 0.6667, 0.1779], ["C", 0.3333, 0.1667, 0.1779], ["C", 0.5, 0.5, 0.1779], ["C", 0.6667, 0.8333, 0.1779], ["C", 0.5, 1.0, 0.1779], ["C", 0.6667, 0.3333, 0.1779], ["C", 0.8333, 0.6667, 0.1779], ["C", 0.8333, 0.1667, 0.1779], ["Si", 1.0, 0.5, 0.2191], ["Si", 0.1667, 0.8333, 0.2191], ["Si", 0.0, 0.0, 0.2191], ["Si", 0.1667, 0.3333, 0.2191], ["Si", 0.3333, 0.6667, 0.2191], ["Si", 0.3333, 0.1667, 0.2191], ["Si", 0.5, 0.5, 0.2191], ["Si", 0.6667, 0.8333, 0.2191], ["Si", 0.5, 1.0, 0.2191], ["Si", 0.6667, 0.3333, 0.2191], ["Si", 0.8333, 0.6667, 0.2191], ["Si", 0.8333, 0.1667, 0.2191], ["C", 0.1667, 0.6667, 0.2328], ["C", 0.3333, 0.0, 0.2328], ["C", 0.1667, 0.1667, 0.2328], ["C", 0.3333, 0.5, 0.2328], ["C", 0.5, 0.8333, 0.2328], ["C", 0.5, 0.3333, 0.2328], ["C", 0.6667, 0.6667, 0.2328], ["C", 0.8333, 0.0, 0.2328], ["C", 0.6667, 0.1667, 0.2328], ["C", 0.8333, 0.5, 0.2328], ["C", 0.0, 0.8333, 0.2328], ["C", 0.0, 0.3333, 0.2328], ["H", 0.1667, 0.6667, 0.2561], ["H", 0.3333, 0.0, 0.2561], ["H", 0.1667, 0.1667, 0.2561], ["H", 0.3333, 0.5, 0.2561], ["H", 0.5, 0.8333, 0.2561], ["H", 0.5, 0.3333, 0.2561], ["H", 0.6667, 0.6667, 0.2561], ["H", 0.8333, 0.0, 0.2561], ["H", 0.6667, 0.1667, 0.2561], ["H", 0.8333, 0.5, 0.2561], ["H", 0.0, 0.8333, 0.2561], ["H", 0.0, 0.3333, 0.2561], ["Tb", 0.4829, 0.2262, 0.7336], ["O", 0.3104, 0.8316, 0.9101], ["O", 0.0148, 0.0034, 0.6873], ["Tb", 0.189, 0.9922, 0.6602], ["O", 0.2145, 0.2914, 0.8428], ["O", 0.6647, 0.8286, 0.631], ["O", 0.5016, 0.4211, 0.71], ["O", 0.1849, 0.8401, 0.9642], ["O", 0.4974, 0.9918, 0.634], ["O", 0.2547, 0.1788, 0.891], ["Tb", 0.3124, 0.8661, 0.72], ["Tb", 0.8509, 0.5202, 0.659], ["O", 0.4741, 0.2276, 0.7814], ["O", 0.1677, 0.3398, 0.6315], ["Tb", 0.2789, 0.2362, 0.796], ["O", 0.005, 0.2115, 0.9123], ["Ge", 0.7836, 0.197, 0.8216], ["Tb", 0.4263, 0.3666, 0.6626], ["O", 0.326, 0.1742, 0.6331], ["O", 0.3187, 0.0595, 0.701], ["O", 0.2949, 0.6928, 0.6926], ["N", 0.6504, 0.3421, 0.6388], ["Tb", 0.6269, 0.8981, 0.856], ["O", 0.9198, 0.4677, 0.9049], ["Tb", 0.1723, 0.5223, 0.6615], ["Tb", 0.6758, 0.0236, 0.7366], ["N", 0.0913, 0.8286, 0.8702], ["O", 0.4459, 0.938, 0.8493], ["N", 0.8263, 0.5484, 0.8474], ["Tb", 0.705, 0.3733, 0.8832], ["N", 0.7086, 0.2586, 0.7261], ["O", 0.6485, 0.8177, 0.8996], ["Tb", 0.0353, 0.8599, 0.8259], ["O", 0.5192, 0.1716, 0.9094], ["O", 0.353, 0.1712, 0.9634], ["Tb", 0.9935, 0.2872, 0.7734], ["O", 0.8416, 0.6625, 0.6926], ["N", 0.6635, 0.5374, 0.9105], ["Tb", 0.0542, 0.0141, 0.7341], ["O", 0.0988, 0.8306, 0.7414], ["Ge", 0.6843, 0.504, 0.9471], ["O", 0.0285, 0.4679, 0.7413], ["Tb", 0.4975, 0.8117, 0.6631], ["O", 0.6526, 0.8105, 0.9637], ["Tb", 0.9751, 0.3589, 0.939], ["Tb", 0.1532, 0.1492, 0.9359], ["Tb", 0.4444, 0.0207, 0.8034], ["O", 0.5458, 0.9805, 0.6962], ["O", 0.4581, 0.9695, 0.7559], ["Tb", 0.8103, 0.9825, 0.9353], ["O", 0.498, 0.7352, 0.8217], ["O", 0.7365, 0.5776, 0.77], ["Ge", 0.895, 0.3322, 0.7161], ["O", 0.376, 0.5041, 0.8825], ["O", 0.0065, 0.5251, 0.9671], ["Tb", 0.0089, 0.1902, 0.6641], ["O", 0.9358, 0.1872, 0.7278], ["O", 0.1612, 0.8261, 0.6324], ["O", 0.0135, 0.5209, 0.6301], ["N", 0.7621, 0.0822, 0.7885], ["O", 0.4711, 0.4644, 0.8097], ["Tb", 0.675, 0.6499, 0.722], ["Ge", 0.8343, 0.9495, 0.7891], ["Tb", 0.5916, 0.6691, 0.7875], ["O", 0.8021, 0.892, 0.7475], ["Tb", 0.8463, 0.7533, 0.8852], ["O", 0.8624, 0.8922, 0.8489], ["O", 0.2561, 0.223, 0.7461], ["O", 0.0484, 0.6857, 0.8015], ["O", 0.4996, 0.3204, 0.8574], ["O", 0.9594, 0.9574, 0.9058], ["Ge", 0.5137, 0.1676, 0.9469], ["O", 0.0095, 0.0046, 0.6321], ["Ge", 0.3554, 0.3379, 0.8701], ["O", 0.258, 0.0366, 0.8215], ["Ge", 0.967, 0.5361, 0.8273], ["N", 0.8252, 0.1441, 0.6361], ["O", 0.5011, 0.5231, 0.6314], ["Tb", 0.823, 0.8233, 0.6611], ["N", 0.4939, 0.0008, 0.9619], ["Tb", 0.3012, 0.528, 0.828], ["O", 0.1232, 0.5553, 0.8464], ["O", 0.3336, 0.6683, 0.6305], ["Ge", 0.3328, 0.8297, 0.9478], ["Tb", 0.6666, 0.1665, 0.6625], ["O", 0.6461, 0.7763, 0.69], ["O", 0.1624, 0.3335, 0.9631], ["Tb", 0.3307, 0.0129, 0.8751], ["Tb", 0.6416, 0.4052, 0.8104], ["O", 0.8251, 0.6528, 0.9653], ["O", 0.5194, 0.5012, 0.964], ["N", 0.8117, 0.1402, 0.8562], ["N", 0.9851, 0.9978, 0.9633], ["Tb", 0.9543, 0.6164, 0.7584], ["O", 0.8375, 0.6771, 0.6303], ["N", 0.8906, 0.3801, 0.8036], ["O", 0.6209, 0.2038, 0.8264], ["N", 0.935, 0.369, 0.679], ["Tb", 0.1126, 0.654, 0.8875], ["Tb", 0.498, 0.633, 0.9255], ["O", 0.2355, 0.3732, 0.6857], ["O", 0.4851, 0.6326, 0.7473], ["O", 0.8246, 0.1654, 0.9644], ["O", 0.0327, 0.0832, 0.7851], ["Tb", 0.3028, 0.4377, 0.7308], ["Tb", 0.0037, 0.1196, 0.8701], ["N", 0.6658, 0.3345, 0.9625], ["O", 0.217, 0.4156, 0.7851], ["N", 0.3423, 0.6734, 0.9594]]}, "structure_after_r2scan": {"lattice_angstrom": [[9.228, 5.328, 0.0], [-9.228, 5.328, 0.0], [0.0, 0.0, 45.974]], "sites_fractional": [["Si", 0.0013, 0.502, 0.5945], ["Si", 0.1641, 0.8286, 0.5965], ["Si", 0.0018, 0.0005, 0.5959], ["Si", 0.1654, 0.3336, 0.5954], ["Si", 0.3322, 0.6669, 0.5949], ["Si", 0.3319, 0.1679, 0.5963], ["Si", 0.4997, 0.5067, 0.5962], ["Si", 0.667, 0.8337, 0.5956], ["Si", 0.4987, 0.9974, 0.5979], ["Si", 0.6605, 0.333, 0.6002], ["Si", 0.8328, 0.667, 0.5946], ["Si", 0.831, 0.1651, 0.5982], ["C", 0.167, 0.6674, 0.5811], ["C", 0.3325, 0.9996, 0.5838], ["C", 0.1664, 0.1668, 0.5823], ["C", 0.3317, 0.5002, 0.5818], ["C", 0.5002, 0.8339, 0.5824], ["C", 0.4982, 0.3356, 0.5838], ["C", 0.6666, 0.6676, 0.5816], ["C", 0.8342, 0.9989, 0.5826], ["C", 0.6642, 0.1671, 0.5844], ["C", 0.8297, 0.4971, 0.583], ["C", 0.0004, 0.8335, 0.5821], ["C", 0.9976, 0.3317, 0.5825], ["Si", 0.1671, 0.6672, 0.5409], ["Si", 0.3335, 1.0, 0.542], ["Si", 0.1668, 0.1667, 0.5413], ["Si", 0.3331, 0.4999, 0.5412], ["Si", 0.5003, 0.8338, 0.5415], ["Si", 0.5001, 0.3338, 0.5421], ["Si", 0.6664, 0.6669, 0.5411], ["Si", 0.8336, 0.0008, 0.5415], ["Si", 0.6663, 0.1673, 0.5426], ["Si", 0.8319, 0.4986, 0.5418], ["Si", 0.0005, 0.8337, 0.5413], ["Si", 0.999, 0.3325, 0.5415], ["C", 0.1667, 0.5, 0.5277], ["C", 0.3333, 0.8333, 0.5277], ["C", 0.1667, 1.0, 0.5277], ["C", 0.3333, 0.3333, 0.5277], ["C", 0.5, 0.6667, 0.5277], ["C", 0.5, 0.1667, 0.5277], ["C", 0.6667, 0.5, 0.5277], ["C", 0.8333, 0.8333, 0.5277], ["C", 0.6667, 1.0, 0.5277], ["C", 0.8333, 0.3333, 0.5277], ["C", 0.0, 0.6667, 0.5277], ["C", 0.0, 0.1667, 0.5277], ["Si", 0.1667, 0.5, 0.4865], ["Si", 0.3333, 0.8333, 0.4865], ["Si", 0.1667, 1.0, 0.4865], ["Si", 0.3333, 0.3333, 0.4865], ["Si", 0.5, 0.6667, 0.4865], ["Si", 0.5, 0.1667, 0.4865], ["Si", 0.6667, 0.5, 0.4865], ["Si", 0.8333, 0.8333, 0.4865], ["Si", 0.6667, 1.0, 0.4865], ["Si", 0.8333, 0.3333, 0.4865], ["Si", 0.0, 0.6667, 0.4865], ["Si", 0.0, 0.1667, 0.4865], ["C", 0.1667, 0.6667, 0.4728], ["C", 0.3333, 0.0, 0.4728], ["C", 0.1667, 0.1667, 0.4728], ["C", 0.3333, 0.5, 0.4728], ["C", 0.5, 0.8333, 0.4728], ["C", 0.5, 0.3333, 0.4728], ["C", 0.6667, 0.6667, 0.4728], ["C", 0.8333, 0.0, 0.4728], ["C", 0.6667, 0.1667, 0.4728], ["C", 0.8333, 0.5, 0.4728], ["C", 0.0, 0.8333, 0.4728], ["C", 0.0, 0.3333, 0.4728], ["Si", 0.1667, 0.6667, 0.4318], ["Si", 0.3333, 0.0, 0.4318], ["Si", 0.1667, 0.1667, 0.4318], ["Si", 0.3333, 0.5, 0.4318], ["Si", 0.5, 0.8333, 0.4318], ["Si", 0.5, 0.3333, 0.4318], ["Si", 0.6667, 0.6667, 0.4318], ["Si", 0.8333, 0.0, 0.4318], ["Si", 0.6667, 0.1667, 0.4318], ["Si", 0.8333, 0.5, 0.4318], ["Si", 0.0, 0.8333, 0.4318], ["Si", 0.0, 0.3333, 0.4318], ["C", 1.0, 0.5, 0.4182], ["C", 0.1667, 0.8333, 0.4182], ["C", 0.0, 0.0, 0.4182], ["C", 0.1667, 0.3333, 0.4182], ["C", 0.3333, 0.6667, 0.4182], ["C", 0.3333, 0.1667, 0.4182], ["C", 0.5, 0.5, 0.4182], ["C", 0.6667, 0.8333, 0.4182], ["C", 0.5, 1.0, 0.4182], ["C", 0.6667, 0.3333, 0.4182], ["C", 0.8333, 0.6667, 0.4182], ["C", 0.8333, 0.1667, 0.4182], ["Si", 1.0, 0.5, 0.377], ["Si", 0.1667, 0.8333, 0.377], ["Si", 0.0, 0.0, 0.377], ["Si", 0.1667, 0.3333, 0.377], ["Si", 0.3333, 0.6667, 0.377], ["Si", 0.3333, 0.1667, 0.377], ["Si", 0.5, 0.5, 0.377], ["Si", 0.6667, 0.8333, 0.377], ["Si", 0.5, 1.0, 0.377], ["Si", 0.6667, 0.3333, 0.377], ["Si", 0.8333, 0.6667, 0.377], ["Si", 0.8333, 0.1667, 0.377], ["C", 0.1667, 0.6667, 0.3633], ["C", 0.3333, 0.0, 0.3633], ["C", 0.1667, 0.1667, 0.3633], ["C", 0.3333, 0.5, 0.3633], ["C", 0.5, 0.8333, 0.3633], ["C", 0.5, 0.3333, 0.3633], ["C", 0.6667, 0.6667, 0.3633], ["C", 0.8333, 0.0, 0.3633], ["C", 0.6667, 0.1667, 0.3633], ["C", 0.8333, 0.5, 0.3633], ["C", 0.0, 0.8333, 0.3633], ["C", 0.0, 0.3333, 0.3633], ["H", 0.1667, 0.6667, 0.34], ["H", 0.3333, 0.0, 0.34], ["H", 0.1667, 0.1667, 0.34], ["H", 0.3333, 0.5, 0.34], ["H", 0.5, 0.8333, 0.34], ["H", 0.5, 0.3333, 0.34], ["H", 0.6667, 0.6667, 0.34], ["H", 0.8333, 0.0, 0.34], ["H", 0.6667, 0.1667, 0.34], ["H", 0.8333, 0.5, 0.34], ["H", 0.0, 0.8333, 0.34], ["H", 0.0, 0.3333, 0.34], ["Si", 0.0032, 0.5067, 0.0011], ["Si", 0.169, 0.8329, 0.9997], ["Si", 0.9974, 0.9975, 0.9997], ["Si", 0.1664, 0.3321, 0.9986], ["Si", 0.3335, 0.6637, 0.9974], ["Si", 0.3367, 0.1658, 0.0004], ["Si", 0.5026, 0.4991, 0.0003], ["Si", 0.6638, 0.8272, 0.9988], ["Si", 0.5011, 0.9978, 0.0004], ["Si", 0.6704, 0.3335, 0.001], ["Si", 0.8338, 0.665, 0.0007], ["Si", 0.8323, 0.1644, 0.9999], ["C", 0.1715, 0.6689, 0.0141], ["C", 0.3346, 0.9998, 0.0139], ["C", 0.1689, 0.1662, 0.0128], ["C", 0.3343, 0.4985, 0.0121], ["C", 0.4994, 0.8306, 0.0129], ["C", 0.5016, 0.3326, 0.0138], ["C", 0.6671, 0.6652, 0.014], ["C", 0.829, 0.9968, 0.0136], ["C", 0.6666, 0.1654, 0.0136], ["C", 0.8333, 0.4995, 0.0147], ["C", 0.0012, 0.831, 0.0131], ["C", 0.0004, 0.3332, 0.013], ["Si", 0.1684, 0.6676, 0.0546], ["Si", 0.3334, 0.9998, 0.0548], ["Si", 0.1673, 0.1668, 0.0543], ["Si", 0.3334, 0.5002, 0.054], ["Si", 0.4996, 0.8326, 0.0542], ["Si", 0.5002, 0.3333, 0.0549], ["Si", 0.6667, 0.6667, 0.0548], ["Si", 0.8324, 0.9992, 0.0545], ["Si", 0.6666, 0.1663, 0.0548], ["Si", 0.833, 0.4998, 0.0552], ["Si", 0.0003, 0.833, 0.0545], ["Si", 0.0002, 0.3331, 0.0543], ["C", 0.1667, 0.5, 0.0683], ["C", 0.3333, 0.8333, 0.0683], ["C", 0.1667, 1.0, 0.0683], ["C", 0.3333, 0.3333, 0.0683], ["C", 0.5, 0.6667, 0.0683], ["C", 0.5, 0.1667, 0.0683], ["C", 0.6667, 0.5, 0.0683], ["C", 0.8333, 0.8333, 0.0683], ["C", 0.6667, 1.0, 0.0683], ["C", 0.8333, 0.3333, 0.0683], ["C", 0.0, 0.6667, 0.0683], ["C", 0.0, 0.1667, 0.0683], ["Si", 0.1667, 0.5, 0.1095], ["Si", 0.3333, 0.8333, 0.1095], ["Si", 0.1667, 1.0, 0.1095], ["Si", 0.3333, 0.3333, 0.1095], ["Si", 0.5, 0.6667, 0.1095], ["Si", 0.5, 0.1667, 0.1095], ["Si", 0.6667, 0.5, 0.1095], ["Si", 0.8333, 0.8333, 0.1095], ["Si", 0.6667, 1.0, 0.1095], ["Si", 0.8333, 0.3333, 0.1095], ["Si", 0.0, 0.6667, 0.1095], ["Si", 0.0, 0.1667, 0.1095], ["C", 0.1667, 0.6667, 0.1233], ["C", 0.3333, 0.0, 0.1233], ["C", 0.1667, 0.1667, 0.1233], ["C", 0.3333, 0.5, 0.1233], ["C", 0.5, 0.8333, 0.1233], ["C", 0.5, 0.3333, 0.1233], ["C", 0.6667, 0.6667, 0.1233], ["C", 0.8333, 0.0, 0.1233], ["C", 0.6667, 0.1667, 0.1233], ["C", 0.8333, 0.5, 0.1233], ["C", 0.0, 0.8333, 0.1233], ["C", 0.0, 0.3333, 0.1233], ["Si", 0.1667, 0.6667, 0.1643], ["Si", 0.3333, 0.0, 0.1643], ["Si", 0.1667, 0.1667, 0.1643], ["Si", 0.3333, 0.5, 0.1643], ["Si", 0.5, 0.8333, 0.1643], ["Si", 0.5, 0.3333, 0.1643], ["Si", 0.6667, 0.6667, 0.1643], ["Si", 0.8333, 0.0, 0.1643], ["Si", 0.6667, 0.1667, 0.1643], ["Si", 0.8333, 0.5, 0.1643], ["Si", 0.0, 0.8333, 0.1643], ["Si", 0.0, 0.3333, 0.1643], ["C", 1.0, 0.5, 0.1779], ["C", 0.1667, 0.8333, 0.1779], ["C", 0.0, 0.0, 0.1779], ["C", 0.1667, 0.3333, 0.1779], ["C", 0.3333, 0.6667, 0.1779], ["C", 0.3333, 0.1667, 0.1779], ["C", 0.5, 0.5, 0.1779], ["C", 0.6667, 0.8333, 0.1779], ["C", 0.5, 1.0, 0.1779], ["C", 0.6667, 0.3333, 0.1779], ["C", 0.8333, 0.6667, 0.1779], ["C", 0.8333, 0.1667, 0.1779], ["Si", 1.0, 0.5, 0.2191], ["Si", 0.1667, 0.8333, 0.2191], ["Si", 0.0, 0.0, 0.2191], ["Si", 0.1667, 0.3333, 0.2191], ["Si", 0.3333, 0.6667, 0.2191], ["Si", 0.3333, 0.1667, 0.2191], ["Si", 0.5, 0.5, 0.2191], ["Si", 0.6667, 0.8333, 0.2191], ["Si", 0.5, 1.0, 0.2191], ["Si", 0.6667, 0.3333, 0.2191], ["Si", 0.8333, 0.6667, 0.2191], ["Si", 0.8333, 0.1667, 0.2191], ["C", 0.1667, 0.6667, 0.2328], ["C", 0.3333, 0.0, 0.2328], ["C", 0.1667, 0.1667, 0.2328], ["C", 0.3333, 0.5, 0.2328], ["C", 0.5, 0.8333, 0.2328], ["C", 0.5, 0.3333, 0.2328], ["C", 0.6667, 0.6667, 0.2328], ["C", 0.8333, 0.0, 0.2328], ["C", 0.6667, 0.1667, 0.2328], ["C", 0.8333, 0.5, 0.2328], ["C", 0.0, 0.8333, 0.2328], ["C", 0.0, 0.3333, 0.2328], ["H", 0.1667, 0.6667, 0.2561], ["H", 0.3333, 0.0, 0.2561], ["H", 0.1667, 0.1667, 0.2561], ["H", 0.3333, 0.5, 0.2561], ["H", 0.5, 0.8333, 0.2561], ["H", 0.5, 0.3333, 0.2561], ["H", 0.6667, 0.6667, 0.2561], ["H", 0.8333, 0.0, 0.2561], ["H", 0.6667, 0.1667, 0.2561], ["H", 0.8333, 0.5, 0.2561], ["H", 0.0, 0.8333, 0.2561], ["H", 0.0, 0.3333, 0.2561], ["Tb", 0.48, 0.2182, 0.7324], ["O", 0.3191, 0.8311, 0.9102], ["O", 0.0203, 0.9919, 0.6871], ["Tb", 0.1954, 0.9866, 0.6602], ["O", 0.2188, 0.2842, 0.8416], ["O", 0.6707, 0.8323, 0.6311], ["O", 0.5071, 0.4213, 0.7089], ["O", 0.1852, 0.8408, 0.9639], ["O", 0.4976, 0.9867, 0.6339], ["O", 0.2557, 0.174, 0.8903], ["Tb", 0.3088, 0.8414, 0.7212], ["Tb", 0.8516, 0.5119, 0.6584], ["O", 0.4694, 0.2061, 0.7798], ["O", 0.1651, 0.3331, 0.6309], ["Tb", 0.2822, 0.2268, 0.7952], ["O", 0.0042, 0.2074, 0.9115], ["Ge", 0.7852, 0.1832, 0.8186], ["Tb", 0.4354, 0.3634, 0.6615], ["O", 0.3257, 0.1697, 0.6329], ["O", 0.2998, 0.0377, 0.7049], ["O", 0.305, 0.6625, 0.695], ["N", 0.6479, 0.3342, 0.6383], ["Tb", 0.6323, 0.8872, 0.8554], ["O", 0.925, 0.4674, 0.9045], ["Tb", 0.1731, 0.5094, 0.6608], ["Tb", 0.6698, 0.9873, 0.7334], ["N", 0.095, 0.8143, 0.8706], ["O", 0.4449, 0.9229, 0.8492], ["N", 0.823, 0.5316, 0.8457], ["Tb", 0.7056, 0.3728, 0.8844], ["N", 0.697, 0.2336, 0.7199], ["O", 0.6533, 0.8172, 0.8999], ["Tb", 0.0349, 0.8437, 0.8265], ["O", 0.5183, 0.1683, 0.9096], ["O", 0.3525, 0.1691, 0.9632], ["Tb", 0.9974, 0.2711, 0.7704], ["O", 0.8427, 0.658, 0.6908], ["N", 0.6629, 0.5329, 0.9106], ["Tb", 0.0768, 0.0036, 0.7331], ["O", 0.0963, 0.8069, 0.7421], ["Ge", 0.682, 0.5009, 0.9475], ["O", 0.0239, 0.447, 0.7383], ["Tb", 0.4976, 0.801, 0.6632], ["O", 0.653, 0.81, 0.9633], ["Tb", 0.9777, 0.3576, 0.9396], ["Tb", 0.1572, 0.1492, 0.9354], ["Tb", 0.4369, 0.9971, 0.8028], ["O", 0.5227, 0.9634, 0.6949], ["O", 0.4587, 0.9364, 0.756], ["Tb", 0.8079, 0.9823, 0.9344], ["O", 0.5038, 0.728, 0.8204], ["O", 0.7354, 0.5575, 0.7683], ["Ge", 0.8868, 0.3108, 0.7138], ["O", 0.3794, 0.4989, 0.8813], ["O", 0.0057, 0.5268, 0.9669], ["Tb", 0.0157, 0.1804, 0.6652], ["O", 0.9251, 0.1637, 0.7241], ["O", 0.1573, 0.8189, 0.632], ["O", 0.0147, 0.516, 0.6295], ["N", 0.7688, 0.068, 0.7858], ["O", 0.4734, 0.4541, 0.8079], ["Tb", 0.6865, 0.647, 0.7228], ["Ge", 0.8477, 0.9448, 0.7881], ["Tb", 0.6017, 0.6627, 0.7871], ["O", 0.8054, 0.8704, 0.7495], ["Tb", 0.8609, 0.7494, 0.8878], ["O", 0.8678, 0.8795, 0.8507], ["O", 0.2634, 0.2251, 0.7448], ["O", 0.0551, 0.6728, 0.8022], ["O", 0.5007, 0.311, 0.8562], ["O", 0.9703, 0.9571, 0.9074], ["Ge", 0.5137, 0.1654, 0.9474], ["O", 0.0112, 0.001, 0.632], ["Ge", 0.3582, 0.3319, 0.8693], ["O", 0.2562, 0.0241, 0.8214], ["Ge", 0.966, 0.5183, 0.8272], ["N", 0.8288, 0.1422, 0.6352], ["O", 0.5012, 0.5268, 0.6316], ["Tb", 0.8284, 0.8199, 0.6611], ["N", 0.4952, 0.999, 0.962], ["Tb", 0.3034, 0.5203, 0.8263], ["O", 0.1221, 0.5381, 0.8461], ["O", 0.3305, 0.6661, 0.6303], ["Ge", 0.3341, 0.8288, 0.9482], ["Tb", 0.6622, 0.1588, 0.6635], ["O", 0.6662, 0.802, 0.6932], ["O", 0.1617, 0.3291, 0.9629], ["Tb", 0.3348, 0.0053, 0.8752], ["Tb", 0.641, 0.3888, 0.81], ["O", 0.8238, 0.6525, 0.965], ["O", 0.5182, 0.499, 0.9639], ["N", 0.8178, 0.1256, 0.8525], ["N", 0.9823, 0.9973, 0.9638], ["Tb", 0.9551, 0.5926, 0.7601], ["O", 0.8339, 0.6689, 0.6299], ["N", 0.8931, 0.369, 0.801], ["O", 0.6191, 0.1822, 0.8233], ["N", 0.9328, 0.3526, 0.6765], ["Tb", 0.1268, 0.6446, 0.8876], ["Tb", 0.4988, 0.6337, 0.9261], ["O", 0.2357, 0.3561, 0.6845], ["O", 0.4947, 0.6353, 0.7468], ["O", 0.8251, 0.1628, 0.9642], ["O", 0.0413, 0.0749, 0.7818], ["Tb", 0.3094, 0.4432, 0.7293], ["Tb", 0.0093, 0.1138, 0.8694], ["N", 0.6667, 0.3323, 0.9623], ["O", 0.2193, 0.4105, 0.7835], ["N", 0.3388, 0.6694, 0.9594]]}, "definitions": "The barrier for holes is the channel's valence edge less the insulator's, and that for electrons is the insulator's conduction edge less the channel's. By our own rule, the glass's valence edge passes over one filled level for every 20 anions, which in oxides usually puts it 0.2 to 0.7 eV under the highest, and with nitrogen can put it further. Its conduction edge passes over up to as many empty levels that are spread over fewer than ten atoms.", "notes_on_the_results": {"why_null": "Most of this design's stacks have no gap, so charge can cross their interfaces and pin the line-up. The mean barriers are left null, as are those of each stack with no gap."}, "run_times": ["r²SCAN and HSE06 on the channel's crystal in our DFT code (8 atoms): 8 s on 16 vCPUs (Intel Xeon).", "melt, quench and vibrations of the glass with PET-MAD, 6 runs (98 atoms): 999 to 2,184 s each on 4 vCPUs (AMD EPYC, Intel Xeon).", "r²SCAN relaxation of the glass in our DFT code, 6 runs (98 atoms): 214 to 774 s each on 16 vCPUs (AMD EPYC, Intel Xeon).", "levels of the glass in our DFT code, once with HSE06 and twice with dielectric-dependent PBE0, 6 runs (98 atoms): 334 to 624 s each on 16 vCPUs (Intel Xeon).", "melt and quench of the insulator on the channel with PET-MAD, 10 runs (277 atoms): 549 to 6,176 s each on 16 vCPUs (AMD EPYC, Intel Xeon).", "r²SCAN relaxation of the stack in our DFT code, 10 runs (373 atoms): 424 to 878 s each on 16 vCPUs (AMD EPYC, Intel Xeon)."]}